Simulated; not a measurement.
{"formula": "Bi2MnSe4", "space_group": "Fd-3m", "property": "effective masses", "method": {"name": "r²SCAN+rVV10 without spin–orbit coupling or phonons, as the bare bands' conductivity masses, averaged over each edge's carriers at 300 K", "program": "The DFT code and BoltzTraP2 26.3.1", "known_error": "We have no test on magnets, whose masses depend strongly on the functional."}, "notes": ["The distance to the next band is the least at one k-point, among the states within 0.1 eV of the edge.", "Spin–orbit coupling on its heavy atoms can change the masses markedly.", "Spin–orbit coupling splits a degenerate valence top, and in our tests on nine cubic crystals made the holes' density-of-states mass 1.8 times lighter.", "The moments are held in their order, which a real crystal may have lost at 300 K. Another order, even of nearly the same energy, can halve or double a heavy mass.", "The remaining notes are on the crystal's structure and ground state.", "Without spin–orbit coupling, the gap in r²SCAN+rVV10 of a compound of Pb, Bi or Po can be far wider than the real one, as it is in PbTe and Bi₂Te₃.", "With spin–orbit coupling a gap in r²SCAN+rVV10 is usually too narrow, so it needn't be nearer the real one than the gap without.", "r²SCAN+rVV10 can choose the wrong magnetic order, or give one to a crystal that really has none."], "caution": "The crystal's structure or ground state is in some doubt; see the notes after the results.", "values": {"electron_mass_mₑ": 0.39, "electron_density_of_states_mass_mₑ": 0.5, "effective_density_of_conduction_states_at_300_K_per_cm3": 8.9e+18, "conduction_bottom_at": "Γ", "distance_to_the_next_conduction_band_of_its_spin_eV": 0.25, "hole_mass_mₑ": 1.2, "hole_density_of_states_mass_mₑ": 5.7, "effective_density_of_valence_states_at_300_K_per_cm3": 3.4e+20, "valence_top_at": "X", "distance_to_the_next_valence_band_of_its_spin_eV": 0.0}, "structure": {"origin_choice": 2, "cell": {"a": 11.712}, "sites": [["Bi", "16c", 0, 0, 0], ["Mn", "8b", 0.375, 0.375, 0.375], ["Se", "32e", 0.25, 0.25, 0.25]], "relaxed_in": "r²SCAN+rVV10", "starting_structure": "a calculated one from the Alexandria database"}, "ground_state": {"method": "r²SCAN+rVV10", "program": "dft", "energy_above_hull_meV_per_atom": 51, "magnetic_order": "antiferromagnetic"}, "notes_on_the_results": {"notes": ["Two bands of one spin meet at the valence top, to within 5 meV.", "The remaining notes are on the crystal's structure and ground state.", "Another structure of this formula, one from the Materials Project in space group C2/m, lies 50 meV per atom below the crystal."]}, "run_times": {"this_property": ["r²SCAN+rVV10 single point with band energies, 6 runs (14 atoms, 5×5×5 k-mesh, spin-polarised): from 18 s (bands at 10 k-points) to 2.2 min (bands at 320 k-points) on 16 vCPUs, summing to 7.2 min.", "BoltzTraP2, band interpolation and Boltzmann transport (14 atoms, 12 bands, 406 irreducible k-points): 10 s on 4 vCPUs (AMD EPYC).", "Together these used 1.9 vCPU-hours."]}}